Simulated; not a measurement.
{"formula": "Hf2PdPt9", "space_group": "P4/mmm", "property": "electric field gradients and quadrupole couplings", "method": {"name": "r²SCAN", "program": "dft", "known_error": "In our tests on 74 crystals, 83 quadrupole couplings of various elements lay typically 10% from the measured ones, and within 25% four times in five, though small ones can be far off."}, "notes": ["Spin–orbit coupling is left out, which can move the gradients at and beside Hf and Pt. In our tests it moved some heavy elements' by next to nothing, and Bi's in Bi₂Se₃ by over half."], "caution": "Some of these results are doubtful; see the notes after them.", "values": {"sites": null}, "structure": {"cell": {"a": 3.984, "c": 11.941}, "sites": [["Hf", "2g", 0, 0, 0.3275], ["Pd", "1a", 0, 0, 0], ["Pt", "1c", 0.5, 0.5, 0], ["Pt", "2e", 0, 0.5, 0.5], ["Pt", "2h", 0.5, 0.5, 0.3338], ["Pt", "4i", 0, 0.5, 0.1674]], "relaxed_in": "r²SCAN", "starting_structure": "a calculated one from the Alexandria database"}, "ground_state": {"method": "r²SCAN", "program": "dft", "energy_above_hull_meV_per_atom": 5, "magnetic_order": "none"}, "notes_on_the_results": {"notes": ["The gradients are for atoms at rest. Vzz is the tensor's principal value of largest size, in 10²¹ V/m², and η its asymmetry. A site's number counts its element's sites in the structure's order. None is given as a value, since a gradient at Pt didn't settle.", "The gradient at Pt1 didn't settle, since its Vzz of about +2.62 changes by 1.09 on a coarser mesh of k-points.", "At Pt2, Vzz = −9.25 at right angles to c and η = 0.41.", "At Pt3, Vzz = −10.9 along c and η = 0.", "At Pt4, Vzz = −3.45 at right angles to c and η = 0.51. A coarser mesh of k-points changes it by 14%.", "By Löwdin's projections, Pt2's d orbitals hold 8.98 electrons, and dxy + dx²−y² − (dxz + dyz)/2 − dz² is +0.03, with z along the axis of Vzz; Pt3's d orbitals hold 8.95 electrons, and dxy + dx²−y² − (dxz + dyz)/2 − dz² is +0.02, with z along the axis of Vzz; Pt4's d orbitals hold 8.95 electrons, and dxy + dx²−y² − (dxz + dyz)/2 − dz² is +0.03, with z along the axis of Vzz. These counts move charge from anions to cations, so they compare only between sites with like neighbours, and to about 0.03 electron. A positive imbalance makes Vzz more positive, but uneven p orbitals, which aren't counted, often outweigh it.", "Vzz at other sites: Hf −2.04, Pd −2.38. Vzz at Pd is unsure, since it changes much with the k-points.", "At another element's site that isn't called unsure, a coarser mesh of k-points may change the gradient by up to a quarter, or by 0.04 × 10²¹ V/m² where it is small."]}, "run_times": {"this_property": ["r²SCAN single point with electric field gradients (12 atoms, 972 k-points, 800 eV cutoff): 52 s on 16 vCPUs (Intel Xeon).", "r²SCAN single point with electric field gradients (12 atoms, 486 k-points, 800 eV cutoff): 99 s on 4 vCPUs (Intel Xeon).", "r²SCAN single point (12 atoms, 486 k-points): 30 s on 4 vCPUs (AMD EPYC).", "Together these used 22 vCPU-minutes."]}}